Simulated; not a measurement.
{"formula": "Zr5Pb3As", "space_group": "P6_3/mcm", "property": "orbital make-up of the electronic states", "method": {"name": "r²SCAN, with Löwdin's projections of the states", "program": "our DFT code", "known_error": "In our tests on 61 crystals, our DFT code and VASP agreed within 0.05 eV on a centre and 1 point on a share nine times in ten, but another choice of orbitals often changes a share by 10 to 60% of itself, and typically moves a centre by 0.1 eV, or by 0.3 for an early metal's d and 0.7 for a metal's p."}, "notes": ["Our DFT code projects the states on free atoms' orbitals, made orthogonal by Löwdin's method, and our own script averages over energy, so counts and shares are approximate.", "A shell's centre is the mean energy of the middle 80% of its filled states, over all its element's atoms, and its marks are the means around their 10% and 90% points. Its count includes its share of the bonds, so a formally empty shell has one too.", "Energies are from the Fermi level, and states are counted down to −17 eV. A shell may have gaps between its marks, so its centre is a mean and needn't be a level. Weight in a distant band can pull a mark far out, and the centre too.", "Densities of states are of both spins, and are converged to about 5%, except beside narrow peaks and in dips. Those at the Fermi level are averaged over about 0.1 eV, so beside a steep edge they take in its tail.", "The rest of the states lies in shells that aren't named, such as most elements' outer s, or in no orbital, as between the atoms. Most metals' empty p shells aren't projected on, so their neighbours' counts and shares take in part of that weight.", "These states are calculated without spin–orbit coupling, which would split Pb 6p."], "structure": {"cell": {"a": 8.752, "c": 6.037}, "sites": [["Zr", "4d", "1/3", "2/3", 0], ["Zr", "6g", 0.2574, 0, 0.25], ["Pb", "6g", 0.6044, 0, 0.25], ["As", "2b", 0, 0, 0]], "relaxed_in": "r²SCAN", "starting_structure": "a calculated one from the Open Quantum Materials Database"}, "values": {"filled_shells": {"Zr 4d": {"electrons_per_atom": 3.1, "centre_eV": -1.86, "lower_mark_eV": -5.8, "upper_mark_eV": -0.3}, "Pb 6s": {"electrons_per_atom": 1.4, "centre_eV": -9.24, "lower_mark_eV": -10.1, "upper_mark_eV": -6.9}, "Pb 6p": {"electrons_per_atom": 2.9, "centre_eV": -2.62, "lower_mark_eV": -4.8, "upper_mark_eV": -1.2}, "As 4s": {"electrons_per_atom": 1.5, "centre_eV": -11.92, "lower_mark_eV": -12.9, "upper_mark_eV": -9.0}, "As 4p": {"electrons_per_atom": 3.6, "centre_eV": -4.03, "lower_mark_eV": -5.8, "upper_mark_eV": -1.7}}, "states_at_the_fermi_level_per_eV_per_atom": 0.44, "mean_states_per_eV_per_atom_in_ranges_from_the_fermi_level": {"−1.5 to 0 eV": 0.72, "−0.3 to 0 eV": 0.62, "0 to 0.3 eV": 0.37, "0 to 1.5 eV": 0.52}, "shares_at_the_fermi_level_percent": {"Zr 4d": 84, "Pb 6p": 6, "As 4p": 5, "the rest": 4}, "states_at_the_fermi_level_per_eV_per_atom_of_its_element": {"Zr 4d": 0.67, "Pb 6s": 0.005, "Pb 6p": 0.085, "As 4s": 0.005, "As 4p": 0.19}}, "ground_state": {"method": "r²SCAN", "program": "our DFT code", "energy_above_hull_meV_per_atom": 0, "magnetic_order": "none"}, "notes_on_the_results": {"notes": ["Within 1.5 eV of the Fermi level the density of states, per eV and atom and averaged over about 0.1 eV, is highest (0.91) at −1.30 eV. It stays above half of that from −1.73 to −0.03 eV, which reaches beyond those 1.5 eV. Within 1.5 eV of the Fermi level it is lowest (0.29) at +0.40 eV."]}, "run_times": {"this_property": ["Our DFT code, r²SCAN single point with density of states (18 atoms, 150 k-points, 891-point k-mesh for the density of states): 35 s on 16 vCPUs (AMD EPYC)."]}}